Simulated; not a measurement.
{"formula": "TeSO4", "space_group": "Cc", "property": "band gap", "method": {"name": "HSE06, without phonons or spin–orbit coupling, but for the values that name the coupling", "program": "dft"}, "notes": ["HSE06's band edges were sought on its k-mesh, at points where the ground state's bands lie at or near their edges, and where its own levels pointed to a narrower gap. So a place that symmetry doesn't fix is usually taken from those bands, and is only rough.", "The change that spin–orbit coupling makes to the gap is from HSE06 made self-consistent with it.", "Coordinates of k are in the reciprocal axes of the conventional cell."], "structure": {"cell": {"a": 7.761, "b": 12.311, "c": 4.414, "beta": 120.8}, "sites": [["Te", "4a", 0, 0.1126, 0], ["S", "4a", 0.0228, 0.3736, 0.2621], ["O", "4a", -0.0015, 0.2534, 0.3208], ["O", "4a", 0.2083, 0.368, 0.1815], ["O", "4a", 0.3569, 0.0963, 0.401], ["O", "4a", 0.4788, 0.451, 0.8715]], "relaxed_in": "r²SCAN", "starting_structure": "a calculated one from the Alexandria database"}, "values": {"band_gap_eV": 4.19, "gap_type": "indirect", "valence_top_at": "zone-boundary point k = (0.5, 0.5, −0.5)", "conduction_bottom_at": "near k = (0.17, 0.25, 0.33)", "least_direct_gap_eV": 4.55, "least_direct_gap_at": "near k = (0, 0.25, 0.39)", "band_gap_with_spin_orbit_eV": 4.03, "least_direct_gap_with_spin_orbit_eV": 4.39}, "ground_state": {"method": "r²SCAN", "program": "dft", "energy_above_hull_meV_per_atom": 90, "band_gap_eV": 3.34, "band_gap_with_spin_orbit_eV": 3.19, "magnetic_order": "none"}, "notes_on_the_results": {"on_the_method": {"known_error": "In our tests on crystals other than halides to which it gave 4 to 6 eV, HSE06 missed 14 measured band gaps by 0.4 eV on average, nearly always too narrow, and 28 edges of absorption by as much, either way."}}, "run_times": {"this_property": ["HSE06 single point with band energies, 2 runs (12 atoms): 11 s (24 k-points, bands at 2 k-points) and 24 s (36 k-points, bands at 6 k-points) on 16 vCPUs (AMD EPYC).", "HSE06+SOC single point with band energies (12 atoms, 24 k-points, bands at 2 k-points): 1.8 min on 16 vCPUs (AMD EPYC).", "Together these used 38 vCPU-minutes."]}}